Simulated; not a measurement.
{"formula": "Sc5Si3", "space_group": "P6_3/mcm", "property": "pair of antisites", "of": {"defect": "Sc and Si on each other's sites", "charge": 0}, "method": {"name": "r²SCAN supercell, relaxed in a fixed cell", "program": "dft", "known_error": "It wasn't checked against measurement; in seven tests a larger cell changed it by up to 0.34 eV, and may change it by more where the two atoms aren't neighbours or leave their sites."}, "notes": ["Two nearby atoms of unlike elements, from among Sc and Si, were exchanged in a supercell of 48 atoms that repeats every 9.8 Å, and all atoms were relaxed in the fixed cell.", "An element's sites are numbered in the order in which the structure lists them."], "caution": "The crystal's structure or ground state is in some doubt; see the notes after the results.", "structure": {"cell": {"a": 7.888, "c": 5.834}, "sites": [["Sc", "4d", "1/3", "2/3", 0], ["Sc", "6g", 0.242, 0, 0.25], ["Si", "6g", 0.6057, 0, 0.25]], "relaxed_in": "r²SCAN", "starting_structure": "a calculated one from the Materials Project"}, "values": {"energy_to_exchange_two_nearby_atoms_eV": 4.74}, "ground_state": {"method": "r²SCAN", "program": "dft", "energy_above_hull_meV_per_atom": 0, "magnetic_order": "none"}, "notes_on_the_results": {"notes": ["The cheapest pair that stays exchanged is Sc1–Si (2.83 Å), whose exchange takes 4.74 eV.", "The mean distance to the atoms that were nearest to each site goes from 2.85 to 2.81 Å with Si on Sc1's site and from 2.80 to 3.02 Å with Sc on Si's site. The distances that shorten by 0.4 Å or more, to under 3.6 Å, are 1 Sc–Si from 3.36 to 2.67 Å and 2 Sc–Si from 3.38 to 2.87 Å. Besides, 1 Si and 1 Sc move by 0.6 to 0.9 Å.", "It has a moment of 1.59 μB.", "A learned potential (PET-OMat) gave DFT its first guesses, and found no other low minimum by pushing the atoms around this pair, leaving aside any in which it goes back. Also relaxed: Sc2–Si (3.15 Å), 0.14 eV higher. Sc2–Si (2.72 Å) and Sc2–Si (2.87 Å) don't count, since in that potential one of the two atoms goes back to its own site.", "The remaining notes are on the crystal's structure and ground state.", "Learned potentials relaxed some other structures of this formula and put them higher, and DFT didn't calculate them, so one may still be lower."]}, "run_times": {"this_property": ["The learned potential PET-OMat, relaxations of a supercell with an antisite pair, 2 runs (48 atoms): 26 s (1 defect position) and 39 s (3 defect positions) on 16 vCPUs (AMD EPYC).", "r²SCAN relaxation in a fixed cell, 6 runs (48 atoms, 3×3×3 k-mesh): from 87 s (4 steps) to 8.2 min (spin-polarised, 3 steps) on 16 vCPUs (AMD EPYC), summing to 27 min.", "r²SCAN single point, 8 runs: from 51 s (16 atoms, 525 k-points) to 1.8 h (48 atoms, 175 k-points, spin-polarised) on 16 vCPUs, summing to 2.6 h.", "r²SCAN single point (16 atoms, 81 k-points): 15 s on 4 vCPUs (AMD EPYC).", "Together these used 49 vCPU-hours.", "Its runs, timed or not, include those on the perfect crystal."]}}